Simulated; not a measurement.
{"formula": "Na3Ce2VSe6", "space_group": "C2/m", "property": "orbital make-up of the electronic states", "method": {"name": "r²SCAN+rVV10, with Löwdin's projections of the states", "program": "our DFT code", "known_error": "In our tests on 61 crystals, our DFT code and VASP agreed within 0.05 eV on a centre and 1 point on a share nine times in ten, but another choice of orbitals often changes a share by 10 to 60% of itself, and typically moves a centre by 0.1 eV, or by 0.3 for an early metal's d and 0.7 for a metal's p."}, "notes": ["Our DFT code projects the states on free atoms' orbitals, made orthogonal by Löwdin's method, and our own script averages over energy, so counts and shares are approximate.", "A shell's centre is the mean energy of the middle 80% of its filled states, over all its element's atoms, and its marks are the means around their 10% and 90% points. Its count includes its share of the bonds, so a formally empty shell has one too.", "Energies are from the Fermi level, and states are counted down to −12 eV, or −17 for Ce 5d, V 3d and Se 4p. A shell may have gaps between its marks, so its centre is a mean and needn't be a level. Weight in a distant band can pull a mark far out, and the centre too.", "Densities of states are of both spins, and are converged to about 5%, except beside narrow peaks and in dips. Those at the Fermi level are averaged over about 0.1 eV, so beside a steep edge they take in its tail.", "Most metals' empty p shells aren't projected on, so their neighbours' counts and shares take in part of that weight.", "The d shell of Ce is wide enough to take in part of the neighbours' states, so its weight in the filled states and at the Fermi level can be too high.", "These states are calculated without spin–orbit coupling, which would split Ce 4f and Se 4p.", "The remaining notes are on the crystal's structure and ground state.", "r²SCAN leaves the 4f electron of trivalent Ce at the Fermi level, which can make an insulator a metal. A partly filled 4f shell has several states in r²SCAN, and a calculation can end in one that is up to 0.1 eV per atom above the lowest.", "Without a U, r²SCAN+rVV10 can turn an insulating sulfide or selenide with moments into a metal, as r²SCAN did GaV₄S₈ in our tests, though most such metals had no gap in HSE06 either.", "r²SCAN+rVV10 can give a metal moments that are too large, or that the real one lacks, and can choose the wrong order."], "caution": "The crystal's structure or ground state is in some doubt; see the notes after the results.", "values": {"filled_shells": {"Ce 5d": {"electrons_per_atom": 2.0, "centre_eV": null, "lower_mark_eV": null, "upper_mark_eV": -1.9}, "Ce 4f": {"electrons_per_atom": 1.2, "centre_eV": -0.57, "lower_mark_eV": -2.1, "upper_mark_eV": 0.0}, "V 3d": {"electrons_per_atom": 3.7, "centre_eV": -0.91, "lower_mark_eV": -3.0, "upper_mark_eV": -0.1}, "Se 4p": {"electrons_per_atom": 4.8, "centre_eV": -2.46, "lower_mark_eV": -3.7, "upper_mark_eV": -1.4}}, "states_at_the_fermi_level_per_eV_per_atom": 1.07, "mean_states_per_eV_per_atom_in_ranges_from_the_fermi_level": {"−1.5 to 0 eV": 0.45, "−0.3 to 0 eV": 1.15, "0 to 0.3 eV": 0.23, "0 to 1.5 eV": 1.24}, "shares_at_the_fermi_level_percent": {"Ce 4f": 77, "V 3d": 20, "Se 4p": 3}, "states_at_the_fermi_level_per_eV_per_atom_of_its_element": {"Ce 5d": 0.032, "Ce 4f": 4.93, "V 3d": 2.54, "Se 4p": 0.06}}, "structure": {"cell": {"a": 7.053, "b": 12.255, "c": 7.29, "beta": 108.98}, "sites": [["Na", "2a", 0, 0, 0], ["Na", "4g", 0, 0.3307, 0], ["Ce", "4h", 0, 0.1668, 0.5], ["V", "2d", 0, 0.5, 0.5], ["Se", "4i", 0.2634, 0, 0.7288], ["Se", "8j", 0.2334, 0.3437, 0.7311]], "relaxed_in": "r²SCAN+rVV10", "starting_structure": "a calculated one from the Alexandria database"}, "ground_state": {"method": "r²SCAN+rVV10", "program": "our DFT code", "energy_above_hull_meV_per_atom": 34, "magnetic_order": "ferromagnetic", "kind_of_order_is_decided_in_this_method": false}, "notes_on_the_results": {"notes": ["Part of Ce 5d lies far down, among the s bands, which pull its lower mark down to −11.7 eV, and can pull its centre too, which comes out at −3.68 eV, so neither is given as a value.", "Within 1.5 eV of the Fermi level the density of states, per eV and atom and averaged over about 0.1 eV, is highest (4.56) at +1.30 eV. It stays above half of that from +1.18 to +1.43 eV. Unaveraged, it is under 0.002, as in a gap or a very light band, from about −0.98 to −0.33 eV.", "The remaining notes are on the crystal's structure and ground state.", "The magnetic order is undecided, since the lowest states are too close to rank with confidence.", "The magnetic order is in doubt, since the runs that ranked the orders may have filled the orbitals differently.", "The ground state's Fermi level lies less than 0.1 eV below a gap of about 0.6 eV, with 1 hole between them for every 12 atoms."]}, "run_times": {"this_property": ["Our DFT code, r²SCAN+rVV10 single point with density of states (12 atoms, 180 k-points, 1,210-point k-mesh for the density of states, spin-polarised): 4.0 min on 16 vCPUs (Intel Xeon)."]}}